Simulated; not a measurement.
{"formula": "Mg2P2O7", "space_group": "C2/m", "property": "point defect", "of": {"defect": "O vacancy", "site": ["O", "2c", 0, 0, 0.5]}, "method": {"name": "r²SCAN supercell at one k-point, searched from several starting structures in PBEsol, corrected for its size, and set against HSE06's band edges", "program": "VASP 6.6.1, with our DFT code for the band edges and the permittivity, and pydefect 0.10.1 for the correction", "known_error": "Seven anion vacancies' levels were 0.6 eV from measured ones on average; formation energies were 0.5 eV off for Schottky and Frenkel pairs, nearly all in halides, and a like calculation of neutral oxygen vacancies was 0.8 eV off."}, "notes": ["Charges from +2 to 0 were calculated, in a supercell of 88 atoms whose images lie 9.8 Å apart. There, at one mean-value k-point, away from Γ, VASP relaxed nine defect structures with PBEsol, and then, with r²SCAN, the best at each charge that the defect held. A relaxation stops, often at its first step in the second functional, once it is predicted to gain under 4 meV more in the first or 8 meV in the second, and that gain is counted. One that runs out of steps may have up to 50 meV left. The size correction (after Kumagai and Oba) uses a static permittivity of 6.1 to 11.6 by axis. Of three sites it is on the one that is lowest at a charge of +2, by 0.46 and 2.27 eV in PBEsol. Its other charges were started only there, and on another site its levels may differ.", "The remaining notes are on the crystal's structure and ground state.", "The gap in r²SCAN is typically 20 to 30% too narrow, by our tests."], "caution": "Some of these results are doubtful; see the notes after them.", "structure": {"cell": {"a": 6.462, "b": 8.288, "c": 4.507, "beta": 103.66}, "sites": [["Mg", "4g", 0, 0.3121, 0], ["P", "4i", 0.2198, 0, 0.4065], ["O", "2c", 0, 0, 0.5], ["O", "4i", 0.3811, 0, 0.7131], ["O", "8j", 0.2264, 0.1524, 0.2203]], "relaxed_in": "r²SCAN", "starting_structure": "a calculated one from the Materials Project"}, "values": {"host_band_gap_eV": 7.5, "stable_charges": [2, 0], "further_charges_may_be_stable": true, "transition_levels": [{"charges": "+2/0", "above_valence_band_eV": 2.75, "below_conduction_band_eV": 4.74}], "formation_energy_with_fermi_level_at_valence_band_top_eV": {"+2": -4.82, "0": 0.69}, "formation_energy_with_fermi_level_in_mid_gap_eV": 0.69, "growth_for_these_energies": {"favours_the_defect": "most", "chemical_potentials_from_elements_at_0_K_eV": {"O": -3.42}, "in_equilibrium_with": ["elemental P", "solid Mg₃(PO₄)₂ from the Materials Project"]}, "opposite_growth": {"chemical_potentials_from_elements_at_0_K_eV": {"O": -1.1}, "in_equilibrium_with": ["O₂ gas at 1000 K and 1 bar"], "adds_to_formation_energy_eV": 2.32}}, "ground_state": {"method": "r²SCAN", "program": "our DFT code", "energy_above_hull_meV_per_atom": 0, "magnetic_order": "none"}, "notes_on_the_results": {"notes": ["Aligned by the mean electrostatic potential, HSE06's valence-band top lies 0.88 eV below r²SCAN's, and its conduction-band bottom 0.31 eV above r²SCAN's, whose gap is 6.31 eV with the supercell's settings. Unless it is said below, a deep level stays put while those edges move, so its depth changes by that edge's shift.", "The level (+2/0) takes more than one electron at once (negative U), and there the charge +1 lies 1.14 eV higher.", "At a charge of +2, its 2 nearest P (at first 1.57 Å away) move about 0.8 Å outwards. At a charge of 0, its 2 nearest P (at first 1.57 Å away) move about 0.4 Å inwards.", "No run was made at a negative charge, since the search stops where PBEsol shows no level of the defect's own for more electrons, so such a state isn't ruled out.", "With the Fermi level at the valence-band top, the formation energy is −0.92 eV at a charge of +1. By these runs that charge is never stable.", "O₂ is taken as no richer than at 1000 K and 1 bar, and all else is at 0 K. With the Fermi level less than 2.41 eV above the valence-band top its energy is below zero, so it would form until it had pushed the Fermi level back.", "HSE06 often makes so wide a gap too narrow, by a few tenths of an eV or, in the widest, by over 2 eV, so levels may lie further from one edge or both than is given, and one just inside the true gap may be missed. The edges' error also passes into the formation energies of charged states, and of those with a shallow or localised carrier.", "Another form of this crystal is 4 meV per atom lower, so this one may be unstable to a distortion that this supercell can't hold."]}, "run_times": {"this_property": ["Our DFT code, r²SCAN single point (11 atoms, 80 k-points): 5 s on 4 vCPUs (AMD EPYC).", "Our DFT code, HSE06 single point with band energies (11 atoms, 48 k-points, bands at 2 k-points): 16 s on 16 vCPUs (AMD EPYC).", "Our DFT code, r²SCAN single point with band energies (11 atoms, 192 k-points, bands at 4 k-points): 6 s on 4 vCPUs (AMD EPYC).", "Our DFT code, r²SCAN DFPT Γ-point phonons, permittivity and Born charges with their ground state (11 atoms, 80 k-points, further k-points of its own for the field's response): 13 s on 16 vCPUs (AMD EPYC).", "pydefect, finite-size charge corrections, 8 runs: 2 to 3 s each on 4 vCPUs (AMD EPYC), summing to 21 s.", "Its runs, timed or not, include those on the perfect crystal, and any on an element, but not those behind its hull of competing phases."]}}